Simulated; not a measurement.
{"material": "amorphous SiO₂/largely crystalline HfO₂ with an oxide layer of 75% Sc and 25% Y", "family": "dipole layers between amorphous silica and largely crystalline hafnia", "design": {"dopant": "Y", "codopant": "Sc", "share": 75}, "added_cations_1e14_per_cm2": {"Sc": 5.44, "Y": 1.81}, "method": "Learned potentials made this structure. NEP89 quenched the two films, and PET-MAD relaxed them, and then, with every mass set to 25 u, melted the middle of the stack at 5000 K, held it at 3200 K for 4.5 ps, cooled it to 1400 K in 9 ps and then to 100 K, and relaxed it. r²SCAN at 500 eV (PAW, Γ point, dipole correction) then relaxed it for up to 12 steps, towards 0.12 eV/Å. Atoms tagged 0 stayed where the potentials put them, and those tagged 2 moved as one body. The undoped stacks' and crystalline oxides' values were calculated beforehand in the DFT code, with the same PAW files. A threshold shift is the vacuum step of a blank, which is the same stack with a layer of HfO₂, less this stack's.", "check_against_measurements": "This method missed its check: for six elements, differences between mean shifts were 0.32 V off, where 0.25 was allowed and predicting no change gives 0.44. That supports a large change's direction, and not its size. The other quantities are unchecked. Measured with Sc alone, in other stacks: −0.05 V for a whole film of its oxide, with fixed charge taken out (Adachi et al., ECS Transactions 11(4), 157, 2007). Measured with Y alone, in other stacks: −0.14 V for 0.1 nm of its oxide, and −0.22 V for 0.7 nm (Zheng et al., IEEE Transactions on Electron Devices, 2022).", "limits": "There is no silicon channel, gate metal or fixed charge, and the layer was put at the interface by hand. The potentials have no explicit long-range electrostatics. PET-MAD's energies favour large dipoles more than r²SCAN's do, so it probably exaggerates differences between layers. The slab's free faces can set its gap. The melt's height is fixed by an assumed volume for each oxide, which the added thickness mostly repeats.", "note": "This is one small glass. Its step scatters from glass to glass by 0.6 to 1.2 V, depending on the layer, so only the mean of many is a prediction. A state's shares are as the DFT code divides it among the atoms, and another division would give other shares.", "zero_of_the_shifts": "The blank only adds HfO₂ to HfO₂, which should shift nothing, yet its vacuum step lies 0.26 ± 0.05 V from that of the stack with no layer, for an unknown cause. So the zero of these shifts is unsure by about that much, and those from the blank were mostly more negative than the measured ones. This layer's mean shift is negative from the blank and positive from the stack with no layer, so the calculation doesn't show which way it moves a threshold.", "threshold_shift_of_all_cells_V": {"mean": -0.136, "standard_error": 0.066, "cells": 128, "mean_from_the_stack_with_no_layer": 0.129}, "r2SCAN": {"vacuum_step_hafnia_less_silica_eV": -1.986, "slab_gap_eV": 3.658, "highest_filled_state_shares": {"Si": 0.02, "O": 0.95, "Hf": 0.0, "Y": 0.01, "Sc": 0.01}, "lowest_empty_state_shares": {"Si": 0.0, "O": 0.25, "Hf": 0.04, "Y": 0.01, "Sc": 0.7}, "threshold_shift_V": 0.292, "largest_force_left_eV_per_angstrom": 0.086, "dopants": {"Sc": {"effective_coordination_number": 4.62, "oxygen_bond_angstrom": 2.071, "share_of_its_oxygens_on_Si": 0.32, "share_of_its_oxygens_on_Hf": 0.72}, "Y": {"effective_coordination_number": 4.69, "oxygen_bond_angstrom": 2.262, "share_of_its_oxygens_on_Si": 0.3, "share_of_its_oxygens_on_Hf": 0.7}}, "Si_O_Si_bridges": 42, "oxygens_on_one_Si": 14, "O_O_bonds": 0}, "structure_from_the_learned_potentials": {"cell_angstrom": [10.5, 10.5, 29.0], "elements": "Si O O O O O Si O O O O O Si Si O Si O O O Si O O O Si O Si Si Si O O Si Si O Si Si Si O O O Si Si O Si O O Si O O O O O Si O Si O O O O Si O Si O Si O O O O O O O O O O O O O O O Hf Hf O O O O O Hf Hf Hf Hf O O O O O O O Hf O Hf Hf O Hf O Hf Hf O O O O O Hf O O O O O O Hf O O O Hf O O Hf Hf O Hf O O Hf O Hf Hf O Hf O O O O O O Hf Hf O O Y O O Y O Sc O O O Sc O O Sc O O Sc Sc Sc", "tags": "11011111001111111000010010000111011000100000100000101010101000101110011111122212122121211121221121222221222111211212211212111112221221221112221111111111111111111111", "positions_angstrom": [[10.049, 1.035, 11.697], [2.722, 5.59, 10.302], [5.498, 1.942, 7.812], [5.173, 7.826, 11.955], [8.544, 1.485, 12.347], [3.522, 8.124, 9.91], [2.589, 6.894, 9.396], [2.087, 3.023, 14.344], [8.62, 5.064, 6.712], [3.021, 6.167, 8.018], [1.536, 9.707, 14.005], [8.451, 6.402, 12.178], [4.868, 8.692, 10.622], [7.337, 2.634, 12.152], [1.64, 6.938, 12.136], [8.716, 6.718, 13.832], [8.0, 3.852, 11.317], [2.45, 4.68, 5.809], [6.457, 4.384, 8.041], [3.416, 8.642, 6.273], [3.221, 0.674, 7.452], [8.074, 5.792, 9.43], [1.993, 8.897, 7.069], [6.089, 3.212, 6.99], [7.978, 7.957, 14.585], [8.752, 9.887, 7.334], [2.376, 6.126, 6.503], [6.188, 8.374, 7.824], [5.011, 3.895, 5.986], [3.833, 1.708, 9.909], [2.416, 5.574, 11.882], [4.508, 1.312, 11.321], [9.232, 0.253, 6.034], [7.728, 5.454, 11.014], [10.118, 3.731, 19.883], [0.744, 7.982, 7.596], [3.233, 3.182, 7.804], [9.786, 8.64, 7.506], [1.108, 7.556, 9.13], [7.53, 5.58, 7.828], [8.826, 3.444, 6.613], [0.48, 1.343, 7.652], [0.002, 1.269, 6.092], [3.533, 9.895, 5.242], [3.845, 5.564, 12.658], [3.462, 3.5, 6.205], [7.404, 2.807, 6.142], [4.726, 8.61, 7.206], [8.807, 0.345, 8.653], [3.287, 2.171, 5.298], [5.909, 6.147, 13.963], [3.953, 1.818, 8.353], [3.414, 1.898, 12.369], [2.821, 0.724, 5.846], [1.741, 4.112, 12.078], [9.991, 2.781, 5.685], [5.99, 1.977, 11.495], [9.069, 2.975, 8.155], [5.283, 6.285, 12.478], [6.768, 6.92, 7.406], [9.789, 1.638, 8.712], [0.836, 6.633, 6.665], [2.015, 2.678, 12.776], [7.237, 9.408, 7.16], [4.68, 10.199, 11.222], [10.203, 1.766, 10.245], [0.727, 1.743, 12.548], [3.229, 7.18, 5.592], [1.272, 0.677, 5.331], [6.128, 5.56, 11.295], [6.994, 2.944, 13.712], [6.028, 8.604, 9.45], [2.929, 9.698, 16.625], [9.396, 3.744, 18.246], [9.135, 2.204, 20.109], [10.07, 5.384, 23.708], [2.013, 5.39, 23.747], [7.582, 3.642, 21.939], [4.855, 10.368, 16.305], [0.865, 0.135, 23.328], [9.456, 0.553, 17.983], [10.108, 3.634, 21.751], [2.015, 8.884, 23.748], [6.633, 5.943, 16.727], [4.815, 5.396, 23.689], [2.506, 1.757, 18.674], [3.446, 8.889, 22.213], [7.608, 5.194, 18.331], [4.942, 3.794, 19.628], [10.161, 1.29, 15.327], [4.817, 1.896, 23.691], [5.986, 8.666, 18.79], [10.107, 7.136, 21.751], [4.856, 7.141, 21.731], [5.292, 8.427, 15.904], [6.537, 3.378, 18.465], [8.698, 5.392, 22.235], [4.406, 1.519, 15.343], [8.698, 1.892, 22.235], [0.866, 7.137, 23.33], [7.584, 7.144, 21.94], [6.106, 0.144, 23.323], [4.815, 8.893, 23.687], [2.17, 8.572, 18.184], [0.867, 3.636, 23.33], [2.327, 0.136, 21.93], [4.855, 3.639, 21.735], [1.584, 0.06, 18.84], [0.824, 8.551, 19.736], [3.555, 5.273, 20.066], [6.108, 3.643, 23.322], [6.925, 0.088, 16.337], [6.101, 5.574, 19.585], [7.255, 5.394, 23.752], [3.892, 1.993, 20.157], [2.33, 3.639, 21.933], [10.071, 8.892, 23.707], [10.208, 10.32, 19.663], [1.33, 4.528, 16.657], [2.017, 1.885, 23.747], [3.62, 8.876, 19.98], [6.108, 7.144, 23.32], [8.16, 2.85, 16.281], [1.021, 2.831, 19.392], [2.162, 5.228, 18.427], [3.354, 3.113, 15.821], [0.664, 5.171, 19.803], [3.447, 1.889, 22.216], [7.258, 1.895, 23.757], [7.58, 0.145, 21.941], [8.036, 1.923, 18.274], [7.255, 8.895, 23.753], [3.446, 5.391, 22.215], [5.285, 10.321, 19.645], [2.327, 7.139, 21.928], [8.698, 8.895, 22.234], [8.908, 8.851, 20.115], [6.88, 0.875, 19.441], [2.625, 6.819, 15.347], [4.854, 0.142, 21.734], [10.075, 1.886, 23.704], [10.106, 0.132, 21.748], [10.03, 7.014, 19.578], [1.187, 10.443, 15.717], [10.299, 7.172, 14.02], [8.685, 6.928, 18.086], [8.065, 1.257, 14.849], [10.146, 9.952, 11.762], [0.972, 6.825, 17.963], [7.357, 8.217, 16.638], [8.838, 5.155, 20.148], [10.465, 2.985, 16.475], [0.541, 8.816, 16.636], [3.548, 3.588, 18.027], [3.495, 6.88, 18.017], [6.802, 4.544, 15.077], [1.817, 1.837, 16.74], [4.71, 4.488, 15.592], [4.829, 7.179, 19.57], [8.581, 5.324, 14.659], [4.398, 0.676, 18.092], [4.532, 6.577, 15.645], [0.826, 6.833, 15.791], [0.678, 8.518, 12.731]]}, "structure_after_r2SCAN": {"cell_angstrom": [10.5, 10.5, 29.0], "elements": "Si O O O O O Si O O O O O Si Si O Si O O O Si O O O Si O Si Si Si O O Si Si O Si Si Si O O O Si Si O Si O O Si O O O O O Si O Si O O O O Si O Si O Si O O O O O O O O O O O O O O O Hf Hf O O O O O Hf Hf Hf Hf O O O O O O O Hf O Hf Hf O Hf O Hf Hf O O O O O Hf O O O O O O Hf O O O Hf O O Hf Hf O Hf O O Hf O Hf Hf O Hf O O O O O O Hf Hf O O Y O O Y O Sc O O O Sc O O Sc O O Sc Sc Sc", "tags": "11011111001111111000010010000111011000100000100000101010101000101110011111122212122121211121221121222221222111211212211212111112221221221112221111111111111111111111", "positions_angstrom": [[10.1, 0.853, 11.592], [2.592, 5.379, 10.196], [5.498, 1.942, 7.812], [5.26, 7.691, 11.961], [8.58, 1.256, 12.211], [3.531, 7.943, 9.993], [2.541, 6.786, 9.42], [1.964, 2.706, 14.363], [8.62, 5.064, 6.712], [3.021, 6.167, 8.018], [1.696, 9.373, 13.851], [8.569, 6.198, 12.106], [4.879, 8.562, 10.641], [7.39, 2.428, 12.05], [1.784, 6.772, 12.067], [8.866, 6.443, 13.755], [8.03, 3.678, 11.244], [2.45, 4.68, 5.809], [6.457, 4.384, 8.041], [3.416, 8.642, 6.273], [3.221, 0.674, 7.452], [8.161, 5.718, 9.39], [1.993, 8.897, 7.069], [6.089, 3.212, 6.99], [8.148, 7.664, 14.554], [8.752, 9.887, 7.334], [2.376, 6.126, 6.503], [6.188, 8.374, 7.824], [5.011, 3.895, 5.986], [3.838, 1.622, 9.905], [2.483, 5.371, 11.8], [4.518, 1.181, 11.296], [9.232, 0.253, 6.034], [7.813, 5.296, 10.94], [10.343, 3.018, 19.68], [0.744, 7.982, 7.596], [3.233, 3.182, 7.804], [9.786, 8.64, 7.506], [1.099, 7.527, 9.136], [7.53, 5.58, 7.828], [8.826, 3.444, 6.613], [0.48, 1.343, 7.652], [0.002, 1.269, 6.092], [3.533, 9.895, 5.242], [3.955, 5.349, 12.47], [3.462, 3.5, 6.205], [7.404, 2.807, 6.142], [4.726, 8.61, 7.206], [8.807, 0.345, 8.653], [3.287, 2.171, 5.298], [6.015, 5.87, 13.853], [3.953, 1.818, 8.353], [3.456, 1.778, 12.378], [2.821, 0.724, 5.846], [1.781, 3.95, 12.141], [9.991, 2.781, 5.685], [6.021, 1.809, 11.415], [9.069, 2.975, 8.155], [5.372, 6.116, 12.387], [6.768, 6.92, 7.406], [9.789, 1.638, 8.712], [0.836, 6.633, 6.665], [2.015, 2.48, 12.764], [7.237, 9.408, 7.16], [4.648, 10.064, 11.246], [10.269, 1.714, 10.223], [0.75, 1.537, 12.492], [3.229, 7.18, 5.592], [1.272, 0.677, 5.331], [6.219, 5.451, 11.18], [7.078, 2.663, 13.624], [6.018, 8.554, 9.453], [3.116, 9.141, 16.428], [9.664, 3.009, 18.052], [9.362, 1.447, 19.88], [10.288, 4.685, 23.506], [2.231, 4.69, 23.545], [7.799, 2.942, 21.737], [4.995, 9.928, 16.094], [1.083, -0.565, 23.126], [9.327, -0.385, 17.84], [10.326, 2.934, 21.548], [2.232, 8.184, 23.545], [6.805, 5.508, 16.637], [5.033, 4.696, 23.487], [2.682, 1.122, 18.478], [3.664, 8.189, 22.011], [7.853, 4.554, 18.11], [5.226, 3.072, 19.406], [10.264, 0.69, 15.21], [5.034, 1.196, 23.489], [6.311, 8.1, 18.743], [10.325, 6.436, 21.549], [5.074, 6.441, 21.528], [5.565, 8.013, 15.87], [6.733, 2.808, 18.069], [8.916, 4.692, 22.033], [4.45, 1.078, 15.156], [8.916, 1.192, 22.033], [1.084, 6.437, 23.128], [7.801, 6.444, 21.738], [6.324, -0.556, 23.12], [5.033, 8.194, 23.485], [2.418, 7.99, 18.022], [1.085, 2.936, 23.128], [2.545, -0.564, 21.727], [5.073, 2.94, 21.532], [1.671, -0.551, 18.532], [1.049, 7.942, 19.564], [3.842, 4.584, 19.869], [6.326, 2.943, 23.12], [7.044, -0.1, 16.321], [6.363, 4.882, 19.406], [7.473, 4.694, 23.55], [4.079, 1.3, 19.965], [2.548, 2.94, 21.73], [10.288, 8.193, 23.505], [10.35, 9.67, 19.459], [1.641, 3.948, 16.56], [2.235, 1.186, 23.545], [3.842, 8.228, 19.76], [6.326, 6.444, 23.117], [8.481, 2.422, 16.048], [1.255, 2.12, 19.324], [2.442, 4.63, 18.288], [3.468, 2.706, 15.686], [0.89, 4.49, 19.586], [3.665, 1.189, 22.013], [7.476, 1.196, 23.555], [7.797, -0.554, 21.739], [8.179, 1.258, 17.989], [7.473, 8.195, 23.551], [3.664, 4.691, 22.013], [5.494, 9.758, 19.489], [2.545, 6.439, 21.726], [8.915, 8.195, 22.031], [9.123, 8.138, 19.937], [6.874, 0.602, 19.352], [2.771, 6.423, 15.268], [5.072, -0.558, 21.532], [10.293, 1.186, 23.501], [10.324, -0.567, 21.546], [10.299, 6.362, 19.385], [1.334, 9.901, 15.63], [10.447, 6.882, 13.901], [8.999, 6.264, 17.862], [8.175, 0.879, 14.658], [10.224, 9.772, 11.626], [1.277, 6.234, 17.83], [7.618, 7.776, 16.656], [9.057, 4.451, 19.93], [10.698, 2.488, 16.105], [0.723, 8.224, 16.492], [3.779, 2.927, 17.85], [3.821, 6.272, 17.816], [6.889, 4.298, 14.884], [1.952, 1.295, 16.567], [4.802, 4.106, 15.441], [5.143, 6.538, 19.386], [8.724, 5.025, 14.532], [4.548, 0.018, 17.923], [4.646, 6.199, 15.678], [0.957, 6.352, 15.65], [0.727, 8.29, 12.589]]}, "run_times": ["melt and quench of 2 cells with the learned potential PET-MAD, 64 runs (164 atoms): 3,015 to 5,520 s each on 4 vCPUs (AMD EPYC, Intel Xeon).", "r²SCAN relaxation, 128 runs (164 atoms): 101 to 997 s each on 16 vCPUs (AMD EPYC, Intel Xeon).", "HSE06 single point, 4 runs (164 atoms): 421 to 898 s each on 16 vCPUs (AMD EPYC, Intel Xeon)."]}